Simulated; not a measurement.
{"formula": "Mn2ScO5", "space_group": "Pbam", "property": "relaxed structure and formation energy", "method": {"name": "r²SCAN+U (U = 1.7 eV on Mn)", "program": "dft", "known_error": "On oxides and halides with a U in our tests, it missed measured formation enthalpies by 0.03 eV per atom and volumes by 1% on average. Its competing phases and elements may have used any of our builds. Put on one zero, their energies agreed within 0.13 meV per atom in nine of ten, but about one magnetic run in fifty ended in another state."}, "notes": ["The hull is built from a list of measured and predicted phases of these elements, in the same method. Most of those were relaxed by a learned potential and then loosely by DFT, which in a few left the potential's cell as it was.", "The energies of the metals with a U, and of O₂, F₂ and Cl₂, each have a shift that is fitted to measured formation enthalpies.", "A label such as Mn1 counts that element's sites, in the structure's order.", "The formation energy is relative to Mn's fitted energy, hcp Sc (ferromagnetic in r²SCAN, unlike the real metal; the moments lower that metal by about 40 meV per Sc atom) and O₂'s fitted energy.", "The relaxed crystal is itself among the listed phases, one from the Materials Project.", "In our tests on oxides, the gap in r²SCAN with a U missed measured ones by 0.5 eV on average, and was about as often too wide as too narrow.", "r²SCAN+U can choose the wrong magnetic order, or give one to a crystal that really has none."], "caution": "Some of these results are doubtful; see the notes after them.", "values": {"formation_energy_eV_per_atom": -2.568, "energy_above_hull_meV_per_atom": 8, "band_gap_eV": 1.61, "gap_is_direct": false, "least_direct_gap_eV": 1.68, "density_g_per_cm3": 4.78, "volume_Å3_per_atom": 10.2, "magnetic_order": "antiferromagnetic", "kind_of_order_is_decided_in_this_method": true, "net_moment_μB_per_formula_unit": 0.0, "dimensions_of_bonding": 3, "is_polar": false, "nearest_neighbours_Å": {"Mn–O": 1.86, "Sc–O": 2.1}, "neighbours": {"Mn1": "6 O (2 at 1.86, 2 at 1.88 and 2 at 1.91 Å) [MnO₆ octahedron, angles 83 to 97°]", "Mn2": "6 O (5 at 1.90 to 2.01 and 1 at 2.64 Å)", "Sc": "8 O (6 at 2.10 to 2.36 and 2 at 2.67 Å)", "O1 and O3": "2 Mn at 1.91 to 1.95 Å (94 to 96° apart) and 2 Sc at 2.17 to 2.36 Å", "O2": "4 Mn (2 at 1.86, 1 at 2.01 and 1 at 2.64 Å)", "O4": "2 Mn at 1.88 and 1.90 Å (115° apart) and 2 Sc at 2.10 and 2.67 Å"}, "shortest_distances_of_other_pairs_Å": {"Mn–Mn": 2.77, "Mn–Sc": 3.19, "Sc–Sc": 3.34}, "lowest_mixture_of_other_formulas": [{"formula": "Mn2Sc2O7", "space_group": "Fd-3m", "share_of_atoms": 0.688, "formation_energy_eV_per_atom": -2.83, "structure_is_from": "the Materials Project"}, {"formula": "Mn2O3", "space_group": "Pbca", "share_of_atoms": 0.312, "formation_energy_eV_per_atom": -2.018, "structure_is_from": "the Materials Project"}], "energy_above_that_mixture_meV_per_atom": 8}, "structure": {"cell": {"a": 7.17, "b": 8.123, "c": 5.606}, "sites": [["Mn", "4e", 0, 0, 0.2471], ["Mn", "4g", 0.0916, 0.3443, 0], ["Sc", "4h", 0.1459, 0.6604, 0.5], ["O", "4f", 0, 0.5, 0.2385], ["O", "4g", 0.1381, 0.9094, 0], ["O", "4h", 0.1585, 0.9273, 0.5], ["O", "8i", 0.1332, 0.1987, 0.2601]], "relaxed_in": "r²SCAN+U (U = 1.7 eV on Mn)", "before_relaxation": {"source": "a calculated one from the Materials Project", "space_group": "Pbam", "cell": {"a": 7.107, "b": 8.308, "c": 5.721}, "sites": [["Mn", "4e", 0, 0, 0.2495], ["Mn", "4g", 0.0862, 0.3452, 0], ["Sc", "4h", 0.1405, 0.6665, 0.5], ["O", "4f", 0, 0.5, 0.2395], ["O", "4g", 0.1478, 0.922, 0], ["O", "4h", 0.1667, 0.9333, 0.5], ["O", "8i", 0.1214, 0.205, 0.2666]]}}, "notes_on_the_results": {"notes": ["DFT reaches this structure both by itself and after a learned potential has taken the relaxation's first steps. No distortion of lower symmetry was looked for, except any that an order of spins or orbitals brings, so the crystal may be unstable against one.", "Through its 6 O, Mn1 shares edges with 4 Mn and 4 Sc, and corners with 2 Mn (Mn–O–Mn 128°). Through its 6 O, Mn2 shares edges with 3 Mn and 2 Sc, and corners with 4 Mn (Mn–O–Mn 113 to 128°) and 4 Sc. Through its 8 O, Sc shares edges with 6 Mn and 3 Sc, and corners with 4 Mn and 2 Sc.", "Learned potentials relaxed some other structures of this formula and put them higher, and DFT didn't calculate them, so one may still be lower. The nearest is in space group Cmcm, and is estimated to lie about 55 meV per atom higher.", "Occupations of the d shells' natural orbitals, out of 1 for each spin, with U = 1.7 eV on Mn: Mn1, majority 0.99 × 3, 0.50, 0.46 and minority 0.35, 0.33, 0.14, 0.13, 0.12; Mn2, majority 0.99 × 3, 0.97, 0.46 and minority 0.26, 0.15, 0.09, 0.07, 0.06.", "The electrons with a U may settle in several states, and this is the lowest that a search found in this cell.", "The band gap is indirect, from Γ to the zone-boundary point k = (0, 0, 0.5). The least direct gap lies at the zone-boundary point k = (0, 0, 0.5). Here k is in the reciprocal axes of the conventional cell."]}, "run_times": {"relaxation_and_ground_state": ["The learned potential PET-OMat, first guess at the structure, which DFT may not use (32 atoms): 11 s on 4 vCPUs (AMD EPYC).", "r²SCAN+U single point, 14 runs (32 atoms, spin-polarised): from 22 s (16 k-points, light settings) to 51 s (36 k-points) on 4 vCPUs (AMD EPYC), summing to 8.0 min.", "r²SCAN+U single point, 40 runs (spin-polarised): from 8 s to 30 s (both of those: 32 atoms, 36 k-points, light settings) on 16 vCPUs, summing to 12 min.", "r²SCAN+U search for the lowest filling of the orbitals, 3 runs (32 atoms, spin-polarised, light settings): from 26 s to 80 s (both of those: 12 k-points) on 4 vCPUs (AMD EPYC), summing to 2.8 min.", "r²SCAN+U relaxation, 4 runs (32 atoms, spin-polarised): from 16 s (24 k-points, 5 steps) to 62 s (36 k-points, 9 steps) on 16 vCPUs (AMD EPYC), summing to 2.3 min.", "r²SCAN+U single point with band energies, 3 runs (32 atoms, 120 k-points, spin-polarised): from 30 s (bands at 31 k-points) to 43 s (bands at 76 k-points) on 16 vCPUs (AMD EPYC), summing to 1.8 min.", "Together these used 5.1 vCPU-hours."]}}